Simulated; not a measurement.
{"formula": "MgV2Pd9", "space_group": "P4/mmm", "property": "magnetocrystalline anisotropy and orbital moments", "method": {"name": "r²SCAN with spin–orbit coupling, in the projected form, by second variation, summed by tetrahedra", "program": "dft", "known_error": "On 20 ferromagnetic metals in our tests, given their measured structures and orders, it had the measured easy direction for 16 and the anisotropy constant within a factor of two for 10, but another order can reverse its sign. r²SCAN has no unique form for spins that can tilt. On 60 random magnets with small cells, in the DFT code but with smearing, older PAW data and coarser k-meshes, the spin–orbit part in its multicollinear form, which we trust less, differed from the projected form's by a median of 21%, and had the other sign for 6. In the projected form, second variation came within 10% of self-consistent runs for 56 of the 58 of those that had both."}, "notes": ["The anisotropy is for 0 K, and includes the dipolar energy. We haven't tested the orbital moments against measurements.", "The remaining notes are on the crystal's structure and ground state.", "r²SCAN can give a metal moments that are too large, or that the real one lacks, and can choose the wrong order."], "values": {"anisotropy_constant_MJ_per_m3": -0.1, "anisotropy_energy_meV_per_magnetic_atom": -0.058, "easy_plane_at_right_angles_to": "c", "direction_is_clear_of_the_k_point_error": true, "orbital_moments_μB": {"spins along c": {"V": 0.004}, "spins along a": {"V": 0.011}}}, "structure": {"cell": {"a": 3.876, "c": 11.778}, "sites": [["Mg", "1a", 0, 0, 0], ["V", "2g", 0, 0, 0.3294], ["Pd", "1c", 0.5, 0.5, 0], ["Pd", "2e", 0, 0.5, 0.5], ["Pd", "2h", 0.5, 0.5, 0.337], ["Pd", "4i", 0, 0.5, 0.1739]], "relaxed_in": "r²SCAN", "starting_structure": "a calculated one from the Alexandria database"}, "ground_state": {"method": "r²SCAN", "program": "dft", "energy_above_hull_meV_per_atom": 2, "magnetic_order": "antiferromagnetic"}, "notes_on_the_results": {"notes": ["In the calculated order, spins are opposed in all of the V–V pairs at 3.88 Å and in all at 4.02 Å. The real crystal's pattern can be another.", "Spin–orbit coupling is added to the collinear state by second variation. In r²SCAN the spin moments within atomic spheres are V ±1.63 μB.", "The spins lie in the plane at right angles to c. Along c they cost 0.058 meV per magnetic atom more, so K = −0.105 MJ/m³, to within about 0.021 from the k-points and how they are summed.", "In meV per magnetic atom, the energy along a less that along c is made of −0.056 from spin–orbit coupling in second variation with smearing, −0.005 from removing the smearing and +0.003 from the dipolar fields between the atoms (without a sample's shape). Half the change in each element's spin–orbit energy is Mg +0.000, V +0.026, Pd −0.085. That splits what two elements cause together equally between them, and would add up to the first part if second order were exact.", "Orbital moments are means over a site's atoms, projected on orthogonalised (Löwdin) atomic orbitals, in second variation, and positive where parallel to the atom's spin.", "The dipolar part is summed over the spin density of the run without spin–orbit coupling. It leaves out each atom's field on itself, taking an atom to be all the points that lie nearest to it.", "In its projected form, r²SCAN sees the spin density only along the direction that is being tested, so a tilt of the spins away from that direction has no exchange field.", "The finest k-mesh has 1,176 points. The directions' energies are summed on it by tetrahedra, which have no smearing but converge more slowly with the k-mesh. The density, the spin and orbital moments and the elements' shares have a Gaussian smearing of 0.1 eV. The PAW data and the cutoff, of 429 eV, are the defaults of the DFT code."]}, "run_times": {"this_property": ["r²SCAN single point (24 atoms, 147 k-points, spin-polarised): 32 s on 8 vCPUs (Intel Xeon).", "NumPy and SciPy, dipolar sum over the spin density: 10 s on 8 vCPUs (Intel Xeon).", "r²SCAN single point with force-theorem magnetic anisotropy, continued from the converged state (24 atoms, 147 k-points, 1,176-point k-mesh for the non-self-consistent bands, spin-polarised): 5.4 min on 8 vCPUs (Intel Xeon).", "Together these used 49 vCPU-minutes."]}}